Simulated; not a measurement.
{"formula": "Au5InTe", "space_group": "P4/mmm", "property": "band gap", "method": {"name": "HSE06, without phonons or spin–orbit coupling, but for the values that name the coupling", "program": "dft", "known_error": "In our tests HSE06 closed several narrow gaps, of up to 0.3 eV, and an optical one of 0.75 eV. A zero can also be false where the real crystal has a lower symmetry."}, "notes": ["The calculation keeps the crystal's symmetry, so it could miss a gap that needs orbitals or charges to order, or atoms to pair."], "structure": {"cell": {"a": 4.155, "c": 8.387}, "sites": [["Au", "1a", 0, 0, 0], ["Au", "4i", 0, 0.5, 0.2492], ["In", "1c", 0.5, 0.5, 0], ["Te", "1b", 0, 0, 0.5]], "relaxed_in": "r²SCAN", "starting_structure": "a calculated one from the Alexandria database"}, "values": {"band_gap_eV": 0.0, "band_gap_with_spin_orbit_eV": 0.0}, "ground_state": {"method": "r²SCAN", "program": "dft", "energy_above_hull_meV_per_atom": 132, "band_gap_eV": 0.0, "band_gap_with_spin_orbit_eV": 0.0, "magnetic_order": "none"}, "notes_on_the_results": {"notes": ["When HSE06 is made self-consistent with spin–orbit coupling, there is still no gap."]}, "run_times": {"this_property": ["HSE06 single point with band energies (7 atoms, 128 k-points, bands at 5 k-points): 27 s on 16 vCPUs (Intel Xeon).", "r²SCAN+SOC single point with band energies (7 atoms, 192 k-points, with a search for the band edges over many further k-points): 20 s on 16 vCPUs (Intel Xeon).", "HSE06+SOC single point with band energies (7 atoms, 128 k-points, bands at 2 k-points): 1.7 min on 32 vCPUs (AMD EPYC).", "Together these used 68 vCPU-minutes."]}}